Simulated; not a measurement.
{"formula": "BaMgS2", "space_group": "Pnma", "property": "relaxed structure and formation energy", "method": {"name": "r²SCAN+rVV10", "program": "dft"}, "notes": ["A learned potential took the relaxation's first steps, and DFT finished it. No distortion of lower symmetry was looked for, except any that an order of spins or orbitals brings, so the crystal may be unstable against one.", "The hull is built from a list of measured and predicted phases of these elements, in the same method. Most of those were relaxed by a learned potential and then loosely by DFT, which in a few left the potential's cell as it was.", "A label such as S1 counts that element's sites, in the structure's order.", "The formation energy is relative to bcc Ba, hcp Mg and orthorhombic S₈.", "The gap in r²SCAN+rVV10 is typically 20 to 30% too narrow, by our tests."], "values": {"formation_energy_eV_per_atom": -2.054, "energy_above_hull_meV_per_atom": 19, "cohesive_energy_eV_per_atom": 4.6, "band_gap_eV": 2.73, "gap_is_direct": true, "least_direct_gap_eV": 2.73, "density_g_per_cm3": 3.6, "volume_Å3_per_atom": 26.0, "magnetic_order": "none", "dimensions_of_bonding": 3, "is_polar": false, "nearest_neighbours_Å": {"Mg–S": 2.41, "Ba–S": 3.19}, "neighbours": {"Ba": "7 S at 3.19 to 3.36 Å", "Mg": "4 S (1 at 2.41, 2 at 2.45 and 1 at 2.46 Å) [MgS₄, with angles of 96, 106, 114 and 116°]", "S1": "2 Mg at 2.41 and 2.46 Å (174° apart) and 4 Ba (2 at 3.19 and 2 at 3.23 Å)", "S2": "2 Mg at 2.45 Å (114° apart) and 3 Ba (2 at 3.20 and 1 at 3.36 Å)"}, "shortest_distances_of_other_pairs_Å": {"Ba–Mg": 3.78}, "lowest_mixture_of_other_formulas": [{"formula": "BaS", "space_group": "Fm-3m", "share_of_atoms": 0.5, "formation_energy_eV_per_atom": -2.448, "structure_is_from": "the Materials Project"}, {"formula": "MgS", "space_group": "Fm-3m", "share_of_atoms": 0.5, "formation_energy_eV_per_atom": -1.699, "structure_is_from": "the Materials Project"}], "energy_above_that_mixture_meV_per_atom": 19}, "structure": {"cell": {"a": 7.192, "b": 4.126, "c": 14.019}, "sites": [["Ba", "4c", 0.1885, 0.25, 0.1308], ["Mg", "4c", 0.2917, 0.25, 0.8666], ["S", "4c", 0.0515, 0.25, 0.7421], ["S", "4c", 0.2543, 0.25, 0.4584]], "relaxed_in": "r²SCAN+rVV10", "before_relaxation": {"source": "a calculated one from the Open Quantum Materials Database", "space_group": "Pnma", "cell": {"a": 7.245, "b": 4.16, "c": 14.17}, "sites": [["Ba", "4c", 0.2055, 0.25, 0.1303], ["Mg", "4c", 0.2733, 0.25, 0.865], ["S", "4c", 0.0337, 0.25, 0.7425], ["S", "4c", 0.2609, 0.25, 0.4568]]}}, "notes_on_the_results": {"notes": ["Through its 7 S, Ba shares faces with 2 Ba, edges with 4 Ba and 5 Mg, and corners with 4 Ba and 4 Mg. Through its 4 S, Mg shares edges with 5 Ba, and corners with 4 Ba and 4 Mg (Mg–S–Mg 114 to 174°).", "Another structure of this formula, one from OQMD in space group Pmmn, lies 1 meV per atom below the crystal, which counts as a tie, and its volume is about 3% smaller.", "No moments survive from a start with parallel spins.", "The band gap is direct, at Γ."], "on_the_method": {"known_error": "On compounds with a large volume per atom in our tests, it missed measured formation enthalpies by 0.06 eV per atom and volumes by 1.7% on average. Its competing phases and elements may have used any of our builds. Put on one zero, their energies agreed within 0.13 meV per atom in nine of ten, but about one magnetic run in fifty ended in another state."}}, "run_times": {"relaxation_and_ground_state": ["The learned potential PET-MAD, first guess at the structure, which DFT may not use (16 atoms): 15 s on 4 vCPUs (Intel Xeon).", "r²SCAN+rVV10 single point (16 atoms, 24 k-points, spin-polarised): 19 s on 4 vCPUs (AMD EPYC).", "r²SCAN+rVV10 single point (16 atoms, 96 k-points): 9 s on 16 vCPUs (AMD EPYC).", "r²SCAN+rVV10 relaxation (16 atoms, 24 k-points, 6 steps): 10 s on 16 vCPUs (AMD EPYC).", "r²SCAN+rVV10 single point with band energies (16 atoms, 24 k-points, bands at 44 k-points): 13 s on 16 vCPUs (AMD EPYC).", "r²SCAN+rVV10 single point with band energies (16 atoms, 24 k-points, bands at 4 k-points): 14 s on 4 vCPUs (AMD EPYC).", "Together these used 12 vCPU-minutes."]}}